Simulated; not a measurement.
{"material": "amorphous Al₅₄Ca₄₆ oxide", "family": "silicate glasses and oxynitrides", "design": {"base": "Al", "second": "Ca", "second_percent": 46, "third": null, "third_percent": 0, "fourth": null, "fourth_percent": 0, "nitrogen": 0}, "nominal_atomic_percent": {"Al": 23.79, "Ca": 20.26, "O": 55.95}, "method": "One cell of this glass, which learned potentials quenched from the melt and DFT then relaxed. One cell's values scatter about the glass's. Springs kept the hot anions from pairing. So fast a quench leaves more disorder than a real glass has, and the composition may really crystallise or unmix. VASP then calculated the cells in r²SCAN+rVV10 at one k-point, without spin. A cell counts as relaxed if no force is over 0.15 eV/Å. A learned potential proposes how the ions follow a strain or a field, and directions in which it slides are pinned. That can leave one cell's modulus a fifth too high. The moduli are Voigt's averages, an upper bound. Neighbours are counted within 1.32 times the cation's usual distance to its three nearest anions, and their means are over the cations. The mean bond length averages each kind of bond's median. The formation energy is from the elements' crystals and molecules, whose runs had their own cutoff and k-meshes, with no correction. The electrons' responses are plain r²SCAN's. The spectrum is of independent electrons on a finer mesh, with the empty bands raised by HSE06's shift. Tauc's line is fitted where α is 30,000 to 200,000 per cm, and no gap is given where it ends well below the cells' lowest transitions. The index is at 633 nm, from ε∞ in a finite field, with that spectrum's dispersion.", "check_against_measurements": {"summary": "Against measurements on dense films and bulk glasses of oxides and oxynitrides, this method's mean error, and its root-mean-square error in a change, were: density 1% low and 5% (45 cases); Young's modulus 18% low and 21% (29 cases); index 1% high and 3% (34 cases); dielectric constant κ 3% low and 37% (76 cases); Tauc gap 13% low and 23% (31 cases, and 1 with no value). Over amorphous materials of all sorts, they were 1% high and 2% for 50 bond lengths, and 1% high and 13% for 53 coordination numbers. No formation energy or thermal conductivity was compared.", "properties": {"density": {"bar": "met", "least_change_taken_as_resolved": "12%"}, "Young's modulus": {"bar": "missed, with an error in a change of 21% (23% among films), against a bar of 11% and 64% for predicting no change", "least_change_taken_as_resolved": "26%"}, "refractive index": {"bar": "missed, with an error in a change of 4.1% among films, against a bar of 3.5% and 19% for predicting no change", "least_change_taken_as_resolved": "7%"}, "dielectric constant κ": {"bar": "missed, with an error in a change of 37% (45% among films), against a bar of 15% and 90% for predicting no change", "least_change_taken_as_resolved": "57%"}, "Tauc gap": {"bar": "missed, with an error in a change of 23%, against a bar of 9% and 39% for predicting no change", "least_change_taken_as_resolved": "26%"}, "mean bond length": {"bar": "missed, with an error in a change of 2.7% among films, against a bar of 2% and 22% for predicting no change", "least_change_taken_as_resolved": "4%"}, "mean coordination number": {"bar": "missed, with an error in a change of 13% (15% among films), against a bar of 10% and 69% for predicting no change", "least_change_taken_as_resolved": "17%"}}}, "atoms_in_the_cell": {"Al": 24, "Ca": 20, "O": 56}, "density_g_per_cm3": 2.979, "youngs_modulus_gpa": 97.802, "mean_coordination": 5.023, "mean_bond_length_angstrom": 2.094, "formation_energy_ev_per_atom": -3.25, "static_dielectric_constant": 10.917, "refractive_index": 1.713, "tauc_gap_ev": 5.342, "bulk_modulus_gpa": 87.569, "shear_modulus_gpa": 37.219, "electronic_dielectric_constant": 2.877, "hse06_gap_between_levels_at_gamma_ev": 4.887, "failures": [], "structure_from_the_learned_potential": {"cubic_cell_side_angstrom": 10.939, "positions_angstrom": {"Al": [[10.313, 4.6, 6.053], [8.881, 8.214, 1.65], [1.57, 10.202, 10.31], [0.797, 9.621, 7.386], [4.551, 0.256, 3.235], [2.491, 8.956, 4.568], [9.708, 0.459, 2.451], [9.487, 7.217, 7.173], [4.937, 7.111, 1.077], [7.562, 10.862, 4.118], [10.304, 1.695, 10.53], [7.182, 4.465, 0.56], [7.464, 9.352, 7.46], [6.826, 7.696, 3.484], [4.705, 2.806, 4.473], [7.115, 2.563, 2.279], [6.006, 9.721, 0.627], [0.598, 9.197, 2.212], [4.958, 4.279, 7.3], [7.479, 0.692, 9.357], [1.44, 4.014, 10.765], [5.201, 1.837, 7.663], [9.529, 6.662, 3.843], [2.032, 3.649, 5.004]], "Ca": [[9.937, 9.385, 4.807], [1.843, 1.56, 8.225], [3.973, 6.602, 3.883], [10.32, 3.687, 2.612], [4.243, 9.781, 9.155], [7.391, 4.626, 4.995], [4.261, 4.041, 2.032], [5.585, 7.039, 6.77], [4.759, 10.182, 6.001], [9.07, 1.035, 6.687], [3.993, 5.027, 9.953], [1.742, 6.239, 7.571], [1.838, 1.5, 1.897], [9.759, 9.311, 10.094], [7.322, 7.15, 10.062], [8.035, 3.657, 8.271], [1.238, 0.828, 5.004], [1.458, 6.785, 1.173], [10.183, 5.502, 10.057], [4.606, 1.579, 0.009]], "O": [[6.239, 6.598, 4.713], [8.201, 3.906, 1.888], [6.55, 4.939, 7.108], [0.439, 4.786, 1.035], [9.34, 0.54, 4.29], [2.286, 2.407, 6.199], [0.607, 10.77, 3.011], [9.243, 3.26, 6.384], [10.06, 5.601, 7.561], [7.499, 8.838, 0.659], [1.996, 9.563, 8.684], [0.407, 2.951, 9.828], [8.048, 4.917, 10.071], [4.067, 0.571, 7.728], [1.758, 5.459, 9.749], [4.776, 3.202, 8.742], [6.113, 0.02, 10.227], [10.666, 8.311, 7.882], [5.942, 5.766, 0.471], [5.375, 7.876, 2.55], [5.085, 2.848, 6.187], [9.385, 7.365, 5.44], [1.101, 4.902, 5.835], [10.429, 1.717, 1.376], [1.157, 8.954, 0.523], [6.904, 1.567, 7.92], [0.128, 0.204, 10.006], [7.833, 10.16, 5.946], [10.446, 7.813, 2.847], [8.161, 6.814, 2.704], [2.945, 3.303, 0.376], [5.866, 0.419, 4.405], [3.94, 5.638, 7.672], [2.018, 8.231, 3.054], [0.232, 0.319, 7.066], [8.673, 1.832, 9.915], [9.763, 9.823, 1.574], [5.02, 8.355, 10.777], [1.179, 9.271, 5.686], [7.832, 0.979, 2.469], [5.044, 10.719, 1.674], [7.94, 7.668, 7.846], [9.678, 5.013, 4.391], [3.544, 6.115, 1.435], [6.072, 3.05, 0.868], [3.269, 10.515, 4.251], [3.704, 8.075, 5.509], [7.747, 9.201, 3.509], [6.186, 3.27, 3.634], [3.621, 4.279, 4.346], [5.749, 9.092, 7.65], [3.937, 1.915, 3.091], [1.178, 2.818, 3.697], [8.339, 10.295, 8.643], [2.82, 0.366, 10.699], [9.5, 7.32, 0.156]]}}, "structure_relaxed_by_dft": {"cubic_cell_side_angstrom": 10.934, "positions_angstrom": {"Al": [[10.311, 4.598, 6.046], [8.867, 8.23, 1.661], [1.574, 10.192, 10.307], [0.805, 9.611, 7.382], [4.552, 0.255, 3.23], [2.492, 8.959, 4.565], [9.714, 0.463, 2.45], [9.477, 7.211, 7.168], [4.924, 7.117, 1.082], [7.569, 10.847, 4.114], [10.306, 1.69, 10.522], [7.178, 4.469, 0.574], [7.465, 9.344, 7.462], [6.823, 7.685, 3.484], [4.702, 2.811, 4.469], [7.111, 2.55, 2.277], [5.998, 9.728, 0.618], [0.598, 9.195, 2.21], [4.943, 4.275, 7.299], [7.476, 0.696, 9.351], [1.438, 4.012, 10.756], [5.195, 1.829, 7.649], [9.517, 6.656, 3.835], [2.032, 3.655, 5.006]], "Ca": [[9.947, 9.378, 4.815], [1.856, 1.552, 8.229], [3.959, 6.603, 3.884], [10.311, 3.68, 2.613], [4.244, 9.778, 9.145], [7.391, 4.611, 5.001], [4.262, 4.045, 2.029], [5.577, 7.033, 6.767], [4.771, 10.167, 5.992], [9.076, 1.034, 6.689], [3.991, 5.032, 9.952], [1.731, 6.234, 7.579], [1.847, 1.504, 1.9], [9.755, 9.302, 10.085], [7.316, 7.151, 10.071], [8.026, 3.665, 8.275], [1.245, 0.834, 5.008], [1.449, 6.776, 1.186], [10.168, 5.515, 10.064], [4.597, 1.592, 10.923]], "O": [[6.238, 6.584, 4.712], [8.198, 3.895, 1.894], [6.538, 4.933, 7.112], [0.43, 4.776, 1.032], [9.345, 0.535, 4.291], [2.282, 2.418, 6.208], [0.612, 10.771, 3.011], [9.234, 3.26, 6.381], [10.055, 5.595, 7.555], [7.492, 8.85, 0.656], [2.0, 9.541, 8.684], [0.421, 2.937, 9.812], [8.039, 4.924, 10.074], [4.062, 0.559, 7.712], [1.759, 5.462, 9.75], [4.758, 3.189, 8.735], [6.104, 0.025, 10.214], [10.657, 8.308, 7.87], [5.934, 5.767, 0.483], [5.367, 7.876, 2.558], [5.081, 2.848, 6.182], [9.366, 7.359, 5.435], [1.102, 4.911, 5.827], [10.439, 1.718, 1.371], [1.162, 8.946, 0.523], [6.9, 1.572, 7.916], [0.128, 0.195, 9.996], [7.832, 10.149, 5.941], [10.434, 7.816, 2.852], [8.152, 6.807, 2.691], [2.944, 3.305, 0.376], [5.875, 0.409, 4.392], [3.926, 5.638, 7.675], [2.011, 8.23, 3.054], [0.242, 0.315, 7.062], [8.673, 1.833, 9.912], [9.769, 9.824, 1.569], [5.019, 8.353, 10.772], [1.183, 9.263, 5.683], [7.843, 0.971, 2.465], [5.034, 10.724, 1.662], [7.941, 7.663, 7.861], [9.677, 5.01, 4.386], [3.535, 6.111, 1.439], [6.065, 3.051, 0.87], [3.269, 10.517, 4.248], [3.714, 8.082, 5.501], [7.762, 9.184, 3.497], [6.184, 3.265, 3.631], [3.619, 4.281, 4.349], [5.749, 9.085, 7.648], [3.933, 1.916, 3.095], [1.174, 2.82, 3.701], [8.339, 10.297, 8.638], [2.819, 0.375, 10.674], [9.494, 7.327, 0.163]]}}, "run_times": ["melt and quench on the learned potential PET-MAD-S 1.6 (with VASP's single points, to correct its pressure), 6 runs (100 to 102 atoms): 4,306 to 7,205 s each on 4 vCPUs (AMD EPYC, Intel Xeon).", "r²SCAN+rVV10 relaxation in VASP, 6 runs (100 to 102 atoms): 306 to 1,449 s each on 16 vCPUs (AMD EPYC).", "r²SCAN response to a field in VASP, 4 runs (100 to 102 atoms): 1,225 to 3,439 s each on 16 vCPUs (AMD EPYC).", "r²SCAN+rVV10 force constants in VASP, 4 runs (100 to 102 atoms): 481 to 810 s each on 16 vCPUs (AMD EPYC, Intel Xeon).", "r²SCAN+rVV10 elastic constants in VASP, 6 runs (100 to 102 atoms): 842 to 1,749 s each on 16 vCPUs (AMD EPYC, Intel Xeon).", "HSE06 levels in VASP, 4 runs (100 to 102 atoms): 135 to 569 s each on 16 vCPUs (AMD EPYC, Intel Xeon).", "r²SCAN optical spectrum in VASP, 4 runs (100 to 102 atoms): 891 to 1,312 s each on 16 vCPUs (AMD EPYC)."]}